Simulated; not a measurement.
{"formula": "NaPr(SeO4)2", "space_group": "P-1", "property": "lattice thermal conductivity", "of": {"temperature_K": 300}, "method": {"name": "the phonons' Boltzmann equation with three-phonon, four-phonon and isotope scattering, and wave-like tunnelling between branches, on forces from r²SCAN", "program": "Our DFT code, and phono3py 4.13, with our own scripts for the force constants, the four-phonon rates and the isotopes' scattering", "known_error": "In our test of r²SCAN near 300 K on 7 crystals with such strongly damped phonons, it was typically a factor of 1.4 from the measured value, and mostly too low. Our first tests had four-phonon rates from the quartic constants alone. With this record's method, on r²SCAN's or r²SCAN+rVV10's forces from our DFT code, 68 crystals' conductivities near 300 K lay a median of 12% above their measured values, and missed them by a factor of 1.3 on average. Most of those have no molecular ion."}, "notes": ["The crystal is taken as perfectly ordered, and any mixing of its elements on one kind of site, as in a solid solution, would usually lower the conductivity, and greatly if their masses differ widely.", "The conductivity is a mean over directions, for the perfect lattice as it is at 0 K, whether or not that survives to this temperature.", "The force constants were fitted to the forces in 142 randomly displaced supercells, with Born charges found by perturbation theory in our DFT code with r²SCAN.", "The strongest bonds set the cubic forces' share, which says little of a loosely held atom.", "The carriers' medians are weighted by the heat that each mode carries, and that of the free path needn't be the product of the other two. These medians follow whichever modes still carry the heat, so more scattering can raise them.", "Branches are counted from the lowest at each wavevector.", "The phonons' mesh has 245 wavevectors, and a listed mode's share of the heat is that of all its equivalent wavevectors together. The modes nearest Γ also stand for the longer waves that the mesh misses, so their shares, and those of the lowest frequencies, depend on the mesh. The four-phonon rates are sampled at random, so the lifetime and share of a mode that is scattered mostly that way can be far off.", "Tunnelling between branches is in the conductivity, and is left out of the shares of the heat and of the medians.", "The 4f levels of Pr, which scatter phonons and hold heat in a real crystal, are left out.", "An element's sites are numbered in the order in which the structure lists them.", "Wavevectors q are in the reciprocal axes of the conventional cell.", "Our tests of these vibrations against measurement had no crystal with a partly filled 4f shell in the core.", "The remaining notes are on the crystal's structure and ground state.", "Pr is calculated as trivalent, with its 4f electrons held in the core, so their moment and levels are left out. Its PAW file is pslibrary's, regenerated with an added f projector that was set by agreement with VASP.", "Pr's filled 4f level can really lie above the anions' bands, and narrow the gap greatly.", "The gap in r²SCAN is usually too narrow, unless a real 4f level lies inside it."], "caution": "Some of these results are doubtful; see the notes after them.", "structure": {"cell": {"a": 6.611, "b": 7.158, "c": 7.382, "alpha": 80.85, "beta": 82.91, "gamma": 89.58}, "sites": [["Na", "2i", 0.0723, 0.1915, 0.2171], ["Pr", "2i", 0.3566, 0.694, 0.3009], ["Se", "2i", 0.1339, 0.3146, 0.7162], ["Se", "2i", 0.4274, 0.7856, 0.7883], ["O", "2i", 0.0058, 0.8534, 0.3381], ["O", "2i", 0.0327, 0.5161, 0.2613], ["O", "2i", 0.2575, 0.2443, 0.8932], ["O", "2i", 0.2725, 0.7972, 0.9784], ["O", "2i", 0.2859, 0.7865, 0.6201], ["O", "2i", 0.3213, 0.3871, 0.5481], ["O", "2i", 0.4096, 0.0356, 0.2593], ["O", "2i", 0.4358, 0.4052, 0.1812]], "relaxed_in": "r²SCAN", "starting_structure": "a calculated one from the Materials Project"}, "values": {"conductivity_W_per_m_K": 1.3, "conductivity_by_axis_W_per_m_K": {"a": 1.4, "b": 1.3, "c": 1.2}, "principal_conductivities_W_per_m_K": [1.1, 1.3, 1.5], "isotopically_pure_conductivity_W_per_m_K": 1.3, "conductivity_in_100_nm_grains_W_per_m_K": 1.1, "conductivity_by_axis_within_one_100_nm_grain_W_per_m_K": {"a": 1.3, "b": 1.1, "c": 1.1}, "frequency_below_which_heat_is_carried_in_100_nm_grains_cm-1": {"50%": 48, "90%": 379}, "percent_of_heat_by_the_lowest_three_branches_in_100_nm_grains": 66, "lattice_thermal_diffusivity_mm2_per_s": 0.6, "isochoric_heat_capacity_MJ_per_m3_K": 2.17, "heat_carriers": {"median_free_path_nm": 10, "median_speed_km_per_s": 2.2, "median_lifetime_ps": 3.9, "percent_of_heat_capacity_that_carries_half_the_heat": 0.73}, "frequency_below_which_heat_is_carried_cm-1": {"50%": 43, "90%": 243}, "percent_of_heat_by_frequency_cm-1": {"0 to 50": 58, "50 to 100": 21, "100 to 150": 6, "150 to 200": 3, "200 to 250": 2, "250 to 300": 0, "300 to 350": 1, "350 to 400": 1, "400 to 450": 2, "450 to 500": 4, "over 500": 2}, "percent_of_heat_by_branch": {"1": 29, "2": 26, "3": 16, "4": 2, "5": 2, "6": 1, "7 to 72": 24}, "modes_that_carry_the_most_heat": [{"branch": 2, "at": "q = (0, 1/7, 0)", "equivalent_wavevectors": 2, "frequency_cm-1": 17, "speed_km_per_s": 2.4, "lifetime_ps": 57, "percent_of_heat": 5.5}, {"branch": 1, "at": "q = (0, 1/7, 0)", "equivalent_wavevectors": 2, "frequency_cm-1": 13, "speed_km_per_s": 2.4, "lifetime_ps": 45, "percent_of_heat": 4.2}, {"branch": 2, "at": "q = (1/7, 0, 0)", "equivalent_wavevectors": 2, "frequency_cm-1": 19, "speed_km_per_s": 2.5, "lifetime_ps": 27, "percent_of_heat": 3.1}, {"branch": 2, "at": "q = (0, 0, 1/5)", "equivalent_wavevectors": 2, "frequency_cm-1": 21, "speed_km_per_s": 2.4, "lifetime_ps": 15, "percent_of_heat": 2.1}, {"branch": 1, "at": "q = (1/7, 0, 0)", "equivalent_wavevectors": 2, "frequency_cm-1": 13, "speed_km_per_s": 2.1, "lifetime_ps": 26, "percent_of_heat": 2.0}, {"branch": 3, "at": "q = (0, 1/7, 0)", "equivalent_wavevectors": 2, "frequency_cm-1": 33, "speed_km_per_s": 4.6, "lifetime_ps": 5.4, "percent_of_heat": 1.8}, {"branch": 3, "at": "q = (1/7, 0, 0)", "equivalent_wavevectors": 2, "frequency_cm-1": 37, "speed_km_per_s": 4.8, "lifetime_ps": 4.0, "percent_of_heat": 1.7}, {"branch": 1, "at": "q = (1/7, −1/7, 0)", "equivalent_wavevectors": 2, "frequency_cm-1": 17, "speed_km_per_s": 2.2, "lifetime_ps": 21, "percent_of_heat": 1.6}], "heat_capacity_weighted_anharmonic_linewidth_percent_of_frequency": 5.1, "cubic_forces_at_classical_thermal_displacements_percent_of_harmonic": 15, "four_phonon_percent_of_heat_carrying_phonons_scattering": 16, "tunnelling_percent_of_conductivity": 29}, "ground_state": {"method": "r²SCAN", "program": "our DFT code", "energy_above_hull_meV_per_atom": 0, "magnetic_order_without_4f_moments": "none"}, "notes_on_the_results": {"notes": ["The isotopes' scattering is by Tamura's formula, with each atom's density of modes from our own sum over 13,888 wavevectors, in place of phono3py's widths.", "The four-phonon rates are our own sum of the golden rule. Beside the quartic constants, their amplitude has the cubic ones in second order, which cancel much of the quartic term where stiff bonds swing.", "Resonances, which the three-phonon rates already count, are subtracted from the four-phonon ones, and a rate that then falls below zero is set to zero.", "The direction of the lowest principal value lies 36° from c.", "The value along c is rough, since in the relaxation-time approximation it changes by 23% between a coarser mesh of phonons and this one.", "The conductivity would be 18% higher without four-phonon scattering, and unchanged in the relaxation-time approximation.", "Our own correction for the longest sound waves, which phono3py's mesh samples poorly, gives 12% of the conductivity.", "The grains' walls are taken to scatter every phonon. The conductivity in grains includes 0.37 W/(m K) of tunnelling, which was calculated again with the walls' scattering added to the modes' widths. The values by axis within one grain include tunnelling.", "Tunnelling isn't calculated again for the mean values without four-phonon scattering and with one isotope of each element, but is held at 0.37 W/(m K).", "By the fitted force constants, the lowest optical mode at Γ is 58 cm⁻¹, with 35% of its kinetic energy on Se (21% on Se2 and 14% on Se1), 32% on O and 30% on Pr; and the lowest mode of the waves that double the cell, at q = (0, 0, 1/2), is 25 cm⁻¹, with 35% of its kinetic energy on Se (18% on Se2 and 17% on Se1), 30% on Pr and 29% on O. Under 40 cm⁻¹ the fit can be off by tens of cm⁻¹, and can hide a weak instability. A mode can be low because its atoms are heavy, so these shares needn't show which atom is held most loosely.", "At 300 K its phonons are strongly damped. Heat then also shifts their frequencies, which is left out, and can change the value by a third or more.", "A separate calculation of its harmonic spectrum, by frozen waves, found no imaginary mode at its own wavevectors."]}, "run_times": {"this_property": ["Drawing of randomly displaced supercells: 6 s on 4 vCPUs (AMD EPYC).", "Our DFT code, r²SCAN single point, 146 runs: from 6 s (72 atoms, 4 k-points) to 43 s (120 atoms, 4 k-points) on 16 vCPUs, summing to 36 min.", "Our DFT code, r²SCAN DFPT permittivity and Born charges with their ground state (24 atoms, 36 k-points, 4×4×4 k-mesh for the field's response in a reduced basis): 3.3 min on 16 vCPUs (AMD EPYC).", "phono3py and our own script, phonon Boltzmann transport with three-phonon scattering and randomly sampled four-phonon processes, after a fit of force constants to given forces (24 atoms, 245 three-phonon q-points): 24 min on 16 vCPUs (AMD EPYC).", "Together these used 17 vCPU-hours."]}}